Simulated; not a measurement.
{"formula": "KCeIn2Br6", "space_group": "R3", "property": "Bader charges", "method": {"name": "r²SCAN+U (U = 1 eV on Ce), with Bader's analysis of the density", "program": "our DFT code", "known_error": "In our tests on over 100 crystals, our DFT code's and VASP's mean charges of an element differed by 0.01 e in the median, and by about 0.3 e at most, in perchlorates, where our DFT code's match a calculation with all the electrons."}, "notes": ["A Bader charge is not an oxidation state: in a salt it's usually smaller, and in an alloy it also counts how the atoms share the space.", "Our own script averages the atoms' charges, and gives any maximum of the density on a bond between two like atoms of a non-metal or metalloid to those atoms.", "The remaining notes are on the crystal's structure and ground state.", "In our tests on UO₂, CeO₂ and CeF₃, the gap in r²SCAN+U was about 1 to 3 eV too narrow (against the measured gaps in Chen and Kaltsoyannis, J. Phys. Chem. C 126, 11426, 2022; Lukens et al., Chemical Science, 2023; and Itoh et al., Journal of Luminescence, 2009).", "r²SCAN+U can choose the wrong magnetic order, or give one to a crystal that really has none."], "caution": "The crystal's structure or ground state is in some doubt; see the notes after the results.", "values": {"mean_charges_e": {"K": 0.86, "Ce": 1.99, "In": 0.75, "Br": -0.73}, "mean_basin_volumes_Å3": {"K": 22.1, "Ce": 21.4, "In": 34.2, "Br": 43.7}}, "structure": {"cell": {"a": 8.241, "c": 20.259}, "sites": [["K", "3a", 0, 0, 0], ["Ce", "3a", 0, 0, 0.4897], ["In", "3a", 0, 0, 0.2809], ["In", "3a", 0, 0, 0.789], ["Br", "9b", 0.0011, 0.3975, 0.2283], ["Br", "9b", 0.0671, 0.6786, 0.0622]], "relaxed_in": "r²SCAN+U (U = 1 eV on Ce)", "starting_structure": "a calculated one from the Alexandria database"}, "ground_state": {"method": "r²SCAN+U", "program": "our DFT code", "energy_above_hull_meV_per_atom": 43, "magnetic_order": "ferromagnetic", "kind_of_order_is_decided_in_this_method": false}, "notes_on_the_results": {"notes": ["The basins leave out 6% of the cell, where the density is under 0.001 electrons per bohr³.", "The remaining notes are on the crystal's structure and ground state.", "The magnetic order is undecided, since the lowest states are too close to rank with confidence. The spins lie 8.2 Å or more apart and hardly couple, so they would be paramagnetic at all but the lowest temperatures."]}, "run_times": {"this_property": ["Our DFT code, r²SCAN+U single point with Bader charges (10 atoms, 128 k-points, spin-polarised): 51 s on 16 vCPUs (Intel Xeon)."]}}